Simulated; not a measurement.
{"formula": "Ag13Au2", "space_group": "P-1", "property": "plasma frequency and Fermi velocity", "method": {"name": "r²SCAN", "program": "The DFT code and BoltzTraP2 26.3.1", "known_error": "In our tests on 28 metals, its plasma frequencies missed the measured ones by 13% in the median and were mostly too high, most of all in the magnets Fe and FeSn, at 1.7 and 2.6 times the measured."}, "notes": ["The sums over the Fermi surface are at 300 K, without spin–orbit coupling. The plasma frequency is Drude's, unscreened. All electrons are taken to have one mean free path λ, which isn't calculated. Correlations that make electrons heavier are left out."], "caution": "Some of these results are doubtful; see the notes after them.", "values": {"plasma_frequency_eV": 7.47, "rms_fermi_velocity_1e5_m_per_s": 12.0, "resistivity_times_mean_free_path_1e-16_ohm_m2": 11.1, "lowest_plasma_frequency_eV": 7.07, "highest_plasma_frequency_eV": 7.77, "resistivity_times_mean_free_path_along_best_axis_1e-16_ohm_m2": 10.3, "resistivity_times_mean_free_path_along_worst_axis_1e-16_ohm_m2": 12.3}, "structure": {"cell": {"a": 5.032, "b": 7.113, "c": 7.675, "alpha": 72.13, "beta": 83.73, "gamma": 90.07}, "sites": [["Ag", "1a", 0, 0, 0], ["Ag", "2i", 0.1335, 0.2662, 0.2009], ["Ag", "2i", 0.2002, 0.3989, 0.8014], ["Ag", "2i", 0.2665, 0.5322, 0.3998], ["Ag", "2i", 0.3333, 0.6651, 0.9993], ["Ag", "2i", 0.3988, 0.7989, 0.5999], ["Ag", "2i", 0.4667, 0.933, 0.1989], ["Au", "2i", 0.0675, 0.1337, 0.6015]], "relaxed_in": "r²SCAN", "starting_structure": "a calculated one from the Alexandria database"}, "ground_state": {"method": "r²SCAN", "program": "dft", "energy_above_hull_meV_per_atom": 5, "magnetic_order": "none"}, "notes_on_the_results": {"notes": ["The plasma frequency is 7.77 eV at 23° from [101], 7.56 at 4° from [10−1] and 7.07 at 10° from the normal to the ac plane, with a root mean square of 7.47. On their own k-mesh, these sums have 0.25 states per eV and atom at the Fermi level.", "The resistivity times λ is 10.3 × 10⁻¹⁶ Ω m² at 23° from [101], 10.9 at 5° from [10−1] and 12.3 at 10° from the normal to the ac plane, with a harmonic mean of 11.1.", "These figures aren't quite converged: between the two densest k-meshes that were used, the lowest, the middle and the highest plasma frequency differ by 0.45, 0.20 and 0.17 eV, and their root mean square by 4%.", "A check of the slopes at some points suggests that the interpolation makes the plasma frequency about 5% too low."]}, "run_times": {"this_property": ["r²SCAN single point with band energies, 34 runs (15 atoms, 192 k-points): from 18 s (bands at 152 k-points) to 2.7 min (bands at 494 k-points) on 16 vCPUs, summing to 36 min.", "BoltzTraP2, band interpolation and Boltzmann transport, 3 runs (15 atoms, 8 bands): from 18 s (152 irreducible k-points) to 26 s (1,090 irreducible k-points) on 4 vCPUs (AMD EPYC), summing to 65 s.", "BoltzTraP2, band interpolation and Boltzmann transport, 2 runs (15 atoms, 9 bands): 46 s (3,280 irreducible k-points) and 3.2 min (8,894 irreducible k-points) on 32 vCPUs.", "Together these used 12 vCPU-hours."]}}